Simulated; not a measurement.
{"formula": "CaYCuSe2S", "space_group": "Cmcm", "property": "large polarons", "method": {"name": "r²SCAN, by Fröhlich's model and Feynman's solution of it, from the band masses, the Born charges and the vibrations at Γ", "program": "dft", "known_error": "In our tests on six simple semiconductors and halides, the electrons' coupling lay within 20% of the value that follows from measurements in five (listed by Devreese, arXiv:cond-mat/0004497) and was half of it in CuCl (whose measured phonon we took from memory), and holes, edges of d or f bands and compounds of Pb, Bi or Po weren't tested."}, "notes": ["Spin–orbit coupling is left out. Where an edge is made of the levels of Se, other than s levels, it can change that carrier's mass severalfold, and the other values change with the mass.", "Masses are in electron masses, at the polar phonons' energy from each band edge, and α is the Fröhlich coupling. The model leaves out short-range forces, which can trap a carrier whatever its α.", "Here k is in the reciprocal vectors of the cell that is given.", "The remaining notes are on the crystal's structure and ground state.", "r²SCAN puts Cu's and Ag's filled d levels too high, so such a compound's gap is typically 0.6 to 1.1 eV too narrow, and can close."], "caution": "Some of these results are doubtful; see the notes after them.", "structure": {"cell": {"a": 3.955, "b": 12.994, "c": 10.314}, "sites": [["Ca", "4c", 0, 0.2578, 0.25], ["Y", "4a", 0, 0, 0], ["Cu", "4c", 0, 0.5211, 0.25], ["Se", "8f", 0, 0.3546, 0.5721], ["S", "4c", 0, 0.92, 0.25]], "relaxed_in": "r²SCAN", "starting_structure": "a calculated one from the Open Quantum Materials Database"}, "values": {"electron_frohlich_coupling": 1.54, "electron_polaron_binding_meV": 46, "electron_polaron_mass_m_e": 0.9, "hole_frohlich_coupling": 1.67, "hole_polaron_binding_meV": 50, "hole_polaron_mass_m_e": 1.3, "mean_longitudinal_polar_phonon_meV": 29}, "ground_state": {"method": "r²SCAN", "program": "dft", "energy_above_hull_meV_per_atom": 1, "magnetic_order": "none"}, "notes_on_the_results": {"notes": ["ε∞ is 7.01 and ε₀ is 16.8, and 1/ε∞ − 1/ε₀, as a mean over directions, is 0.0826. The longitudinal polar modes that screen most lie between 22 and 36 meV.", "Electrons, at the zone-boundary point k = (0, 1, 0): the conductivity mass is 0.66, and α uses ⟨√m⟩² = 0.72. Summed over the polar modes, α is 1.54, and with a mean phonon of 29 meV the length √(ħ/2mω) is 13.4 Å. The polaron is bound by 46.0 meV, and its mass is 0.90.", "Holes, at Γ: the conductivity mass is 0.92, and α uses ⟨√m⟩² = 0.87. Summed over the polar modes, α is 1.67, and with a mean phonon of 29 meV the length √(ħ/2mω) is 12.2 Å. The polaron is bound by 50.2 meV, and its mass is 1.3. With the band's anisotropy, the coupling adds to the polaron's mass, to first order, as α = 1.86 would in a round band. By direction and band, the masses run from about 0.46 to 1.4 or more, so one mass stands for them only roughly.", "Each band within 0.12 eV of an edge is calculated out to 0.4 Å⁻¹ from it, and interpolated smoothly between the calculated directions. The conductivity mass is from the carriers' mean squared speed in those bands, by Boltzmann's weights. Their kT is set to two fifths of the phonons' energy, so that a parabolic band's current would be carried at that energy.", "For the coupling and the range of masses, a band is taken as a parabola in each direction, which understates α and the polaron's mass where it flattens further out. Where it doesn't reach the phonons' energy, the parabola is fitted where it comes nearest to that, and is rough. In the coupling, a split-off band counts by its Boltzmann factor at 300 K, or is left out if it's over 0.04 eV away and flat in some direction. A polaron's mass is the conductivity mass times the factor that Feynman's whole solution gives for the ellipsoid that best fits its band.", "With so narrow a calculated gap, ε∞ and a light band's mass can be far off, and the polarons' values with them."]}, "run_times": {"this_property": ["r²SCAN DFPT Γ-point phonons, permittivity and Born charges with their ground state (12 atoms, 81 k-points, further k-points of its own for the field's response): 71 s on 16 vCPUs (AMD EPYC).", "r²SCAN single point with band energies, 2 runs (12 atoms, 48 k-points, bands at 56 k-points): 25 s each on 4 vCPUs (AMD EPYC).", "Together these used 22 vCPU-minutes."]}}